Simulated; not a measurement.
{"reaction": "BHMe2 → BHMe + Me", "what": "Loss of Me from dimethylborane as a radical, in the gas", "ligands": {"Me": "methyl"}, "about": "Each species is calculated as one uncharged molecule in vacuum, in its lowest form found, whatever its form in a real solid, liquid or vapour. Molecules are chosen to fill series, and some have never been made.", "series": ["Loss of Me from MHMe2 as a radical, in the gas", "Loss of X from BHX2 as a radical, in the gas", "Loss of Me from BMe2Z as a radical, in the gas", "Loss of Me from BMeₙH₃₋ₙ as a radical, in the gas"], "method": {"program": "The DFT code, in Gaussian basis sets, with all electrons and scalar relativity (X2C).", "structures": "Shapes, conformers and spins were searched with the learned potential OrbMol-v2. The lowest few of each spin were then relaxed in PBE0-D3(BJ), which also gave the harmonic vibrations. That used x2c-TZVPPall on C and H, and the energies' basis on other atoms.", "energies": "Single points on those structures, each with a search for lower electronic states, in x2c-TZVPPall (quadruple zeta from K on) with added diffuse functions, and with no counterpoise correction. Open shells are unrestricted, and so is a singlet where that lowers it. Each species has the spin that is lowest in ωB97M-V, which is the main method. ωB97M(2) is a double hybrid.", "CCSD(T)": "On restricted Hartree–Fock orbitals, in x2c-TZVPPall, plus MP2's change on going to x2c-QZVPPall with added diffuse functions. Hf to Hg instead have cc-pwCVTZ-PP and cc-pwCVQZ-PP, with core potentials. The valence is correlated, with any shells just under it, and the rest is frozen. It isn't extrapolated to a complete basis.", "thermal_terms": "An ideal gas at 1 bar, of rigid rotors with PBE0-D3(BJ)'s unscaled harmonic vibrations. The entropy of modes under about 100 cm⁻¹ is damped by Grimme's formula. Only one conformer counts, so entropies and free energies of floppy molecules are rough. All the methods share these terms, and the spin–orbit shift.", "charges_and_bond_orders": "Intrinsic charges and spin populations come from the DFT code's own form of intrinsic atomic orbitals, and bond orders are Wiberg–Mayer indices in similar orbitals.", "spin_orbit_coupling": "Only degenerate radicals' first-order lowering is counted, from their PBE0 orbitals, or for a free atom from the DFT code's built-in PBE atom."}, "check_against_measurements": "This reaction counts as unchecked, as the check had too few cases like it. On 36 measured main-group bond enthalpies (nearly all to H, halogens or alkyls, and none of them to Ga or In), ωB97M-V is off by a mean of 10 kJ/mol (3.1%), and passes the marks that were set beforehand.", "check_of_the_search": "Of 139 random reactions that were searched again, with 2.5 times the effort and other random starts, 0 of 263 species and 2 of 32 saddles came out over 4 kJ/mol lower. The largest fall in a barrier was 41 kJ/mol (13%). The reaction enthalpies moved by a mean of 0.1 kJ/mol (0.04%). That leaves out 1 whose repeat hadn't ended.", "products_less_reactants": {"enthalpy_at_298_K_kJ_per_mol": {"ωB97M-V": 444.6, "PBE0-D3(BJ)": 428.4, "r²SCAN-D4": 407.4, "ωB97M(2)": 442.0, "CCSD(T)": 432.5}, "agreement": "The 5 values agree on its sign. They span 37 kJ/mol, or 8% of ωB97M-V's.", "its_parts_kJ_per_mol": {"ωB97M-V electronic energy": 465.2, "spin–orbit shift": 0.0, "PBE0-D3(BJ) zero-point energy": -27.0, "heating to 298 K": 6.4}, "PBE0-D3(BJ)_entropy_at_298_K_J_per_mol_K": 154, "ωB97M-V_Gibbs_energy_at_1_bar_kJ_per_mol": {"298 K": 399, "500 K": 366, "700 K": 333}, "D3(BJ)_dispersion's_part_of_PBE0's_value_kJ_per_mol": 4.3}, "the_broken_bond_in_PBE0-D3(BJ)": {"ligand": "Me", "distances_Å": {"B–C": 1.557}, "bond_order": 1.06, "relaxed_force_constant_N_per_m": 380, "ligand's_intrinsic_charge_e": -0.13, "ligand's_Bader_charge_e": -0.67, "electronic_energy_to_part_the_unrelaxed_fragments_kJ_per_mol": 494, "their_relaxation_afterwards_kJ_per_mol": {"the rest": -5, "the ligand": -40}}, "ceilings_on_the_rate": {"method": "A rough ceiling, as no path was searched: the equilibrium constant, times the rate at which the two products would rejoin if every collision of hard spheres 5 Å across did so, and at most kT/h. A barrier to rejoining, a change of spin or the need to line up makes the real rate lower, perhaps by powers of ten. It's the forward rate alone, in the high-pressure limit, so a small molecule at a reactor's pressure can be far slower, and a surface far faster. The rates aren't checked against measurements, and an error of 10 kJ/mol changes one 8-fold at 300 °C. The methods share their entropies, whose error can be tenfold too, and isn't in the spread.", "200 °C": {"log10_of_the_rate_per_s": {"ωB97M-V": -30.8, "PBE0-D3(BJ)": -29.0, "r²SCAN-D4": -26.7, "ωB97M(2)": -30.5, "CCSD(T)": -29.5}, "spread_across_methods_in_powers_of_ten": 4.1, "in_ωB97M-V": {"set_by": "the products' parting", "ΔH_kJ_per_mol": 446, "log10_of_the_prefactor_of_exp(−ΔH/RT)_per_s": 18.4}}, "300 °C": {"log10_of_the_rate_per_s": {"ωB97M-V": -22.2, "PBE0-D3(BJ)": -20.8, "r²SCAN-D4": -18.8, "ωB97M(2)": -22.0, "CCSD(T)": -21.1}, "spread_across_methods_in_powers_of_ten": 3.4, "in_ωB97M-V": {"set_by": "the products' parting", "ΔH_kJ_per_mol": 446, "log10_of_the_prefactor_of_exp(−ΔH/RT)_per_s": 18.4}}, "400 °C": {"log10_of_the_rate_per_s": {"ωB97M-V": -16.2, "PBE0-D3(BJ)": -14.9, "r²SCAN-D4": -13.3, "ωB97M(2)": -16.0, "CCSD(T)": -15.3}, "spread_across_methods_in_powers_of_ten": 2.9, "in_ωB97M-V": {"set_by": "the products' parting", "ΔH_kJ_per_mol": 446, "log10_of_the_prefactor_of_exp(−ΔH/RT)_per_s": 18.4}}}, "species": [{"species": "BHMe2", "name": "dimethylborane", "formula": "C2H7B", "spin": "singlet", "starts_relaxed": {"by the learned potential": 16, "by DFT, until clearly higher": 1}, "in_PBE0-D3(BJ)": {"bonds_to_the_centre": [{"ligand": "H", "count": 1, "distances_Å": {"B–H": 1.204}, "bond_order": 0.96, "relaxed_force_constant_N_per_m": 354, "ligand's_intrinsic_charge_e": 0.0}, {"ligand": "Me", "count": 2, "distances_Å": {"B–C": 1.557}, "bond_order": 1.06, "relaxed_force_constant_N_per_m": 380, "ligand's_intrinsic_charge_e": -0.13}], "angles_degrees": {"C–B–C": [123], "C–B–H": [118]}, "centre's_charge_e": {"intrinsic": 0.25, "Bader": 1.98}, "dipole_moment_D": 0.44, "highest_filled_level_eV": -8.64, "orbital_gap_eV": 8.03, "zero_point_energy_kJ_per_mol": 221.5, "entropy_at_298_K_J_per_mol_K": 289, "strongest_harmonic_infrared_bands_[cm⁻¹,km/mol]": [[982, 35], [1219, 42], [1331, 179], [2558, 161], [3132, 37]], "atoms_Å": "B 0.000 0.000 0.000; H 0.677 -0.490 -0.867; C 0.039 -0.641 1.418; H 0.971 -0.278 1.878; H 0.131 -1.729 1.409; H -0.776 -0.343 2.082; C -0.872 1.241 -0.353; H -1.757 0.836 -0.868; H -1.240 1.805 0.506; H -0.407 1.918 -1.073"}}, {"species": "BHMe", "name": "hydrido(methyl)boron", "formula": "CH4B", "spin": "doublet", "⟨S²⟩_in_ωB97M-V": 0.751, "starts_relaxed": {"by the learned potential": 24, "by DFT, until clearly higher": 3}, "in_PBE0-D3(BJ)": {"bonds_to_the_centre": [{"ligand": "H", "count": 1, "distances_Å": {"B–H": 1.196}, "bond_order": 0.98, "relaxed_force_constant_N_per_m": 370, "ligand's_intrinsic_charge_e": 0.02}, {"ligand": "Me", "count": 1, "distances_Å": {"B–C": 1.535}, "bond_order": 1.12, "relaxed_force_constant_N_per_m": 394, "ligand's_intrinsic_charge_e": -0.11}], "angles_degrees": {"C–B–H": [128]}, "centre's_charge_e": {"intrinsic": 0.08, "Bader": 1.32}, "centre's_intrinsic_spin_population": 0.96, "dipole_moment_D": 1.22, "highest_filled_level_eV": -5.44, "orbital_gap_eV": 3.91, "zero_point_energy_kJ_per_mol": 116.3, "entropy_at_298_K_J_per_mol_K": 248, "strongest_harmonic_infrared_bands_[cm⁻¹,km/mol]": [[219, 11], [990, 24], [1039, 17], [1296, 43], [2623, 107]], "atoms_Å": "B 0.000 0.000 0.000; H 0.150 -0.643 -0.997; C 1.063 0.454 1.009; H 0.750 1.218 1.721; H 1.294 -0.454 1.591; H 2.008 0.751 0.539"}}, {"species": "Me", "name": "methyl radical", "formula": "CH3", "smiles": "[CH3]", "spin": "doublet", "⟨S²⟩_in_ωB97M-V": 0.753}], "run_times": ["search over shapes, conformers and spins, with the learned potential OrbMol-v2, 3 runs (4 to 10 atoms): 14 to 22 s each on 4 vCPUs (AMD EPYC).", "PBE0-D3(BJ) relaxations and vibrations, in the DFT code, 3 runs (4 to 10 atoms): 12 to 47 s each on 4 vCPUs (AMD EPYC, Intel Xeon).", "single points in four functionals, with PBE0's charges and bond orders, in the DFT code, 3 runs (4 to 10 atoms): 15 to 35 s each on 4 vCPUs (AMD EPYC).", "CCSD(T) in a triple-zeta basis, and MP2 in a quadruple-zeta one, in the DFT code (10 atoms): 8 s on 8 vCPUs (AMD EPYC).", "CCSD(T) in a triple-zeta basis, and MP2 in a quadruple-zeta one, in the DFT code, 2 runs (4 to 6 atoms): 4 to 15 s each on 4 vCPUs (AMD EPYC).", "PBE0-D3(BJ) single points of the two unrelaxed fragments, in the DFT code (6 atoms): 4 s on 4 vCPUs (AMD EPYC)."]}